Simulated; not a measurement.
{"formula": "ScHfBi", "space_group": "I4/mmm", "property": "optical response and colour of a metal", "method": {"name": "r²SCAN", "program": "dft", "known_error": "In our tests on 21 metals, its reflectance near 633 nm missed the measured one by 4 percentage points in the median, but by 19 to 28 in copper, TiN and AuAl₂, and in an earlier test by 38 in VN."}, "notes": ["The spectrum is that of independent particles, without local fields or spin–orbit coupling. The free electrons' damping isn't calculated, but taken as 0.1 eV. The transitions between bands are smeared by 0.1 eV, and their lifetimes, which would smooth peaks and dips, are left out.", "A reflectance is a flat surface's at normal incidence, and the colour is that of its mirror reflection in daylight. They and ε are means over polarisations. The film is free-standing and has that mean ε, and the sunlight is AM1.5G. The sphere is far smaller than the wavelength, and a value for a range is a mean over photon energy. The dip is the lowest clear local minimum from 390 to 750 nm, and its place is only rough.", "The lowest plasmon is taken as the first energy at which ε₁ rises through zero with an ε₂ under 2, or under 5 if that zero is sharp. The strongest peak of energy loss can lie far higher. Over 8 eV ε₁ often grazes zero, so the plasmon can be many eV wide, and another zero could have counted. Its energy hasn't been tested against measurement."], "structure": {"cell": {"a": 4.219, "c": 16.093}, "sites": [["Sc", "4e", 0, 0, 0.1703], ["Hf", "4c", 0, 0.5, 0], ["Bi", "4e", 0, 0, 0.3576]], "relaxed_in": "r²SCAN", "starting_structure": "a calculated one from the Alexandria database"}, "values": {"unscreened_plasma_energy_of_free_electrons_eV": 3.51, "least_unscreened_plasma_energy_over_polarisations_eV": 2.79, "polarisation_of_plasmon_and_onset": "across c", "lowest_plasmon_eV": 15.14, "interband_onset_eV": null, "reflectance_percent": {"450 nm": 43, "550 nm": 36, "633 nm": 46, "650 nm": 47}, "permittivity_at_633_nm": {"ε1": 1.0, "ε2": 14}, "dip_in_reflectance": {"wavelength_nm": 530, "reflectance_percent": 35}, "interband_ε2": {"0.5 eV": 60, "0.75 eV": 37, "1 eV": 19, "1.25 eV": 15, "1.5 eV": 14, "2 eV": 13, "3 eV": 14, "5 eV": 11}, "colour_CIELAB": {"L*": 68, "a*": 10, "b*": -5, "C*": 11}, "sunlight_absorbed_by_an_opaque_piece_percent": 50, "daylight_through_a_10_nm_film_percent": 39, "width_of_hyperbolic_range_eV": 0.0, "absorption_of_a_small_sphere_in_water_um2_per_um3": {"400 to 700 nm": 15, "700 to 1350 nm": 7.5}, "mean_interband_ε2_from_800_to_2500_nm": 26}, "ground_state": {"method": "r²SCAN", "program": "dft", "energy_above_hull_meV_per_atom": 107, "magnetic_order": "none"}, "notes_on_the_results": {"notes": ["The free electrons' plasma energy is 3.51 eV (3.8 across c and 2.8 along c). The plasmon is given for light polarised across c, where the crystal conducts best. That polarisation's ε₁ first rises through zero at 1.70 eV, but with an ε₂ of 13 that is too damped to count as a plasmon. The lowest zero that is sharp, or has little loss, is the plasmon at 15.14 eV.", "Up to 8 eV, the mean ε₂ of the transitions between bands has local peaks of 15 at 2.9 eV and 9.9 at 6.6 eV. For light polarised across c, the ε₂ of the transitions between bands is already over 1 at 0.3 eV, the lowest energy that is looked at, so no onset is given. A clear window, in which it stays under 1 just above the plasmon, is looked for only where the plasmon lies under 5 eV.", "At 633 nm, depending on the polarisation, it reflects 43% across c and 52% along c, a contrast of 9 points.", "Between 0.5 and 5 eV, a small sphere of it in water absorbs with its most prominent peak at 2.12 eV, where its cross-section for each volume is 17 μm² per μm³ and ε is 2.4 + 9.1i for the polarisation that absorbs most. By 5 eV that cross-section has risen further, to 45. The sphere's plasmon needs ε₁ near −3.5 and a small ε₂.", "From 0.83 eV to 1.70 eV, ε₁ is negative for one polarisation and positive for another, and that is the widest of several such stretches. But to count as hyperbolic it has to be larger in size than ε₂ in both, and no such range is 0.05 eV wide. Within that stretch it comes nearest at 1.13 eV, where ε is −12 + 19i across c and 8.6 + 13i along c."]}, "run_times": {"this_property": ["r²SCAN single point with independent-particle optics (6 atoms, 400 k-points, 200-point k-mesh for the optics, 115 bands, k·p interpolation between the k-points): 61 s on 4 vCPUs (Intel Xeon)."]}}